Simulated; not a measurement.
{"formula": "TiTa2C3", "space_group": "Immm", "property": "surface energy and work function", "of": {"face": "(0 1 1)", "terminations": ["Ti, with C at 0.66 Å beneath it as cut", "C, with Ta at 0.68 Å, C at 1.34 Å and Ta at 2.00 Å beneath it as cut"]}, "method": {"name": "r²SCAN on a slab", "program": "dft", "known_error": "In our r²SCAN tests, work functions were 0.2 eV too low on average and up to 0.7 (37 faces of 16 crystals), and five elements' mean surface energies within 21% of measurement; compounds' are untested."}, "notes": ["The surface stress is rough: in our test on one face of a metal, it went from 0.8 to 1.9 N/m with the mesh and the thickness.", "The cut breaks 30.8 Ti–Ta (3.12 to 3.15 Å), 18.5 Ti–C (2.20 to 2.21 Å), 12.3 Ta–C (2.21 Å) and 12.3 Ta–Ta (3.14 Å) bonds per nm², for the two new faces together.", "The slab's two sides differ, so its energy and stress are their means, and any pair of numbers is in the order of the terminations.", "The slab is bare and stoichiometric. A learned potential (PET-OMat) chose its cut and starting positions, from which r²SCAN relaxed it, with its middle held. A reconstruction may have been missed, and no other thickness was tried.", "The values leave out spin–orbit coupling."], "structure": {"cell": {"a": 3.129, "b": 4.416, "c": 9.382}, "sites": [["Ti", "2a", 0, 0, 0], ["Ta", "4i", 0, 0, 0.3353], ["C", "2d", 0.5, 0, 0.5], ["C", "4j", 0.5, 0, 0.1646]], "relaxed_in": "r²SCAN", "starting_structure": "a calculated one from the Alexandria database", "slab": {"atoms": 24, "thickness_A": 16.0, "surface_cell": {"a": 3.13, "b": 5.42, "gamma": 73.2}}}, "values": {"mean_surface_energy_J_per_m2": 3.17, "work_function_eV": [3.16, 5.29], "mean_tensile_surface_stress_averaged_over_directions_N_per_m": 0.4, "outer_atoms_move_out_from_slab_middle_A": [{"Ti": -0.19}, {"C": -0.17}]}, "ground_state": {"method": "r²SCAN", "program": "dft", "energy_above_hull_meV_per_atom": 0, "magnetic_order": "none"}, "notes_on_the_results": {"notes": ["Another cut of this face gives 2.95 J/m²."]}, "run_times": {"this_property": ["The learned potential PET-OMat, first guess at the structure, which DFT may not use (6 atoms): 9 s on 4 vCPUs (AMD EPYC).", "The learned potential PET-OMat, screening and relaxations of candidate slabs, 3 runs (at most 112 atoms): from 31 s (1 face) to 1.7 min (14 faces) on 16 vCPUs (AMD EPYC), summing to 2.8 min.", "r²SCAN relaxation in a fixed cell (30 atoms, 81 k-points, cell with vacuum, 6 steps): 25 s on 16 vCPUs (AMD EPYC).", "r²SCAN single point, 2 runs: 28 s (6 atoms, 3,120 k-points) and 1.7 min (30 atoms, 104 k-points, cell with vacuum) on 4 vCPUs.", "r²SCAN relaxation in a fixed cell, 3 runs (cell with vacuum): from 51 s (36 atoms, 54 k-points, 5 steps) to 64 s (48 atoms, 42 k-points, 5 steps) on 16 vCPUs (Intel Xeon), summing to 2.9 min.", "r²SCAN single point, 5 runs: from 28 s (12 atoms, 1,638 k-points) to 1.7 min (48 atoms, 90 k-points, cell with vacuum) on 16 vCPUs (Intel Xeon), summing to 4.7 min.", "r²SCAN single point (6 atoms, 3,060 k-points): 1.9 min on 4 vCPUs (Intel Xeon).", "Together these used 3.1 vCPU-hours.", "These runs were for 4 cuts of its faces together."]}}